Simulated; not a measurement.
{"material": "Ir(111) on SnO(001) (litharge structure)", "family": "metal films on ceramics with which they would react", "design": {"metal": "Ir(111)", "substrate": "SnO(001)"}, "interface": "Ir(111) on SnO(001) (litharge structure)", "metal_structure": "fcc", "model": "A clean film on a clean face, at 0 K. It is strained to a common cell with at least six of its atoms to a layer, and never to a smaller one or a multiple of that, even where the two lattices match, so it usually meets the face at many different sites. The work of adhesion is the work to part them, or twice the metal's surface energy if that is less. The contact angle follows from it by the Young–Dupré equation.", "method": "r²SCAN+rVV10 with PAW at 450 eV, in the DFT code. The learned potential PET-MAD searched for the face's reconstruction and the film's placing, and DFT relaxed the lowest that it found, with the ceramic's lower half held and the film's outer layers rigid. There is no dipole correction. Each material's crystal and surface energy, and an insulator's band edges, were calculated once beforehand, and aren't among this design's timed runs.", "check_against_measurements": {"summary": "This method failed its check. On 45 pairs that would react, changes in the work of adhesion were 1.3 J/m² from those of liquid drops, mostly read at second hand, where 0.45 was allowed and predicting none gives 0.94. Under half of the large changes had the right sign. The drops' works were divided by 0.78, for temperature. A real drop lies on the products of its reaction, while this film lies on the unreacted crystal. The angle was not scored, and the height and any barrier are unchecked.", "properties": {}}, "warnings": ["A barrier below about 1 eV may be no barrier at all, since r²SCAN's Fermi level stops near its own conduction edge, which lies up to 0.8 eV below HSE06's."], "caution": "Some of these results are doubtful; see the notes after them.", "work_of_adhesion_J_per_m2": 2.08, "work_to_part_J_per_m2": 2.08, "work_to_part_before_sides_relax_J_per_m2": 2.17, "work_to_part_by_PET_MAD_J_per_m2": 1.49, "given_back_as_sides_relax_J_per_m2": {"film": 0.03, "ceramic": 0.05}, "contact_angle_degrees": 106, "metal_surface_energy_J_per_m2": 2.91, "ceramic_surface_energy_mean_of_both_faces_J_per_m2": 0.26, "first_layer_above_highest_ceramic_atom_angstrom": 2.26, "first_layer_to_nearest_ceramic_atom": {"Ir–Sn": {"least_angstrom": 2.51, "mean_angstrom": 2.78, "film_atoms": 16, "film_atoms_near_the_least": 12, "near_means_within_angstrom": 0.35}, "Ir–O": {"least_angstrom": 3.43, "mean_angstrom": 3.7, "film_atoms": 16, "film_atoms_near_the_least": 12, "near_means_within_angstrom": 0.35}}, "in_the_top_angstrom_of_a_cell_of_the_bare_face": "1 Sn", "area_angstrom2": 100.7, "film_principal_strains": [-0.0006, -0.0108], "angle_as_laid_between_film_shortest_in_plane_bond_and_face_shortest_repeat_degrees": 15.3, "k_mesh": [5, 2, 1], "electron_barrier_with_HSE06_edges_eV": -0.05, "ceramic_HSE06_gap_on_its_mesh_eV": 0.25, "barrier_range_over_the_middle_atoms_eV": 0.12, "barrier_definition": "The bulk's HSE06 conduction edge, lined up on the electrostatic potential at the slab's middle atoms, less the slab's r²SCAN+rVV10 Fermi level. The range is the span of those atoms' line-ups. That span is between single sites of a thin, relaxed slab, and isn't the mean's error. In 173 test designs the innermost atoms alone moved the mean by at most about 0.25 eV.", "bulk_HSE06_and_r2SCAN_edges_seconds_on_16_CPUs": 43, "crystals": ["SnO is indexed in P4/nmm, with a = 3.793 Å, c = 4.761 Å, as DFT relaxed it. It started from the Crystallography Open Database's entry 1100021, which PET-MAD relaxed first."], "structure_relaxed_by_PET_MAD": {"cell_angstrom": [[3.793, 3.793, 0.0], [-15.171, 11.379, 0.0], [0.0, 0.0, 27.432]], "elements": ["Sn", "Sn", "Sn", "Sn", "Sn", "Sn", "Sn", "O", "O", "O", "O", "O", "O", "O", "O", "O", "O", "O", "O", "O", "O", "Sn", "Sn", "Sn", "Sn", "Sn", "Sn", "Sn", "Sn", "Sn", "Sn", "Sn", "Sn", "Sn", "Sn", "O", "O", "O", "O", "O", "O", "O", "O", "O", "O", "O", "O", "O", "O", "Sn", "Sn", "Sn", "Sn", "Sn", "Sn", "Sn", "Ir", "Ir", "Ir", "Ir", "Ir", "Ir", "Ir", "Ir", "Ir", "Ir", "Ir", "Ir", "Ir", "Ir", "Ir", "Ir", "Ir", "Ir", "Ir", "Ir", "Ir", "Ir", "Ir", "Ir", "Ir", "Ir", "Ir", "Ir", "Ir", "Ir", "Ir", "Ir", "Ir", "Ir", "Ir", "Ir", "Ir", "Ir", "Ir", "Ir", "Ir", "Ir", "Ir", "Ir", "Ir", "Ir", "Ir", "Ir", "Ir", "Ir", "Ir", "Ir", "Ir", "Ir", "Ir", "Ir", "Ir", "Ir", "Ir", "Ir", "Ir", "Ir", "Ir", "Ir"], "positions_angstrom": [[-11.379, 13.274, 5.5], [-7.586, 9.482, 5.5], [-11.379, 9.482, 5.5], [-3.793, 5.689, 5.5], [-3.793, 9.482, 5.5], [-0.0, 1.896, 5.5], [-0.0, 5.689, 5.5], [-11.379, 11.378, 6.658], [-7.586, 7.585, 6.658], [-7.586, 11.378, 6.658], [-3.793, 3.792, 6.658], [-3.793, 7.585, 6.658], [-11.379, 15.171, 6.658], [-0.0, 3.792, 6.658], [-9.482, 13.275, 6.658], [-5.689, 9.482, 6.658], [-9.482, 9.482, 6.658], [-1.896, 5.689, 6.658], [-5.689, 5.689, 6.658], [1.896, 1.896, 6.658], [-1.896, 1.896, 6.658], [-9.482, 11.378, 7.811], [-5.689, 7.586, 7.811], [-9.482, 7.586, 7.811], [-1.896, 3.793, 7.811], [-1.896, 7.586, 7.811], [-13.275, 11.378, 7.811], [1.896, 3.793, 7.811], [-11.402, 13.314, 10.659], [-7.572, 9.486, 10.615], [-11.379, 9.499, 10.607], [-3.751, 5.657, 10.669], [-7.565, 5.683, 10.614], [0.019, 1.884, 10.663], [-0.018, 5.708, 10.67], [-11.373, 11.386, 11.783], [-7.578, 7.583, 11.772], [-7.573, 11.394, 11.773], [-3.787, 3.787, 11.851], [-3.785, 7.589, 11.8], [3.8, 3.809, 11.847], [-0.003, 3.792, 11.83], [-9.474, 13.285, 11.786], [-5.671, 9.493, 11.775], [-9.482, 9.486, 11.771], [-1.888, 5.693, 11.854], [-5.682, 5.689, 11.803], [-13.279, 13.285, 11.842], [-1.897, 1.893, 11.825], [-9.485, 11.398, 12.816], [-5.669, 7.58, 12.834], [-9.471, 7.592, 12.943], [-1.865, 3.761, 12.991], [-1.882, 7.58, 13.008], [-13.28, 11.399, 13.009], [1.866, 3.828, 12.962], [-13.303, 17.113, 15.262], [-11.408, 19.007, 15.27], [-14.025, 19.73, 15.345], [-16.619, 20.444, 15.304], [-12.115, 21.612, 15.325], [-14.74, 22.322, 15.305], [-17.339, 23.041, 15.312], [-19.939, 23.762, 15.298], [-22.554, 24.466, 15.352], [-19.228, 21.139, 15.347], [-18.058, 25.642, 15.3], [-20.657, 26.36, 15.305], [-23.254, 27.074, 15.301], [-10.705, 16.411, 15.328], [-21.37, 28.957, 15.303], [-8.793, 18.291, 15.344], [-12.206, 16.013, 17.543], [-10.307, 17.911, 17.544], [-12.91, 18.616, 17.531], [-15.52, 19.329, 17.538], [-11.011, 20.51, 17.533], [-13.624, 21.226, 17.538], [-16.233, 21.938, 17.532], [-18.836, 22.654, 17.533], [-21.443, 23.355, 17.534], [-14.333, 23.831, 17.542], [-16.949, 24.542, 17.532], [-19.553, 25.258, 17.51], [-22.155, 25.971, 17.542], [-24.764, 26.676, 17.531], [-20.265, 27.861, 17.541], [-22.87, 28.575, 17.526], [-11.099, 14.909, 19.718], [-9.203, 16.805, 19.718], [-11.81, 17.516, 19.718], [-14.418, 18.228, 19.718], [-9.914, 19.413, 19.718], [-12.522, 20.124, 19.718], [-15.129, 20.835, 19.718], [-17.737, 21.546, 19.718], [-20.344, 22.257, 19.718], [-13.233, 22.732, 19.718], [-15.84, 23.443, 19.718], [-18.448, 24.154, 19.718], [-21.056, 24.865, 19.718], [-23.663, 25.576, 19.718], [-19.159, 26.761, 19.718], [-21.767, 27.473, 19.718], [-13.312, 17.121, 21.932], [-11.415, 19.018, 21.932], [-14.023, 19.729, 21.932], [-16.631, 20.44, 21.932], [-12.127, 21.625, 21.932], [-14.734, 22.336, 21.932], [-17.342, 23.048, 21.932], [-19.949, 23.759, 21.932], [-22.557, 24.47, 21.932], [-19.238, 21.151, 21.932], [-18.053, 25.655, 21.932], [-20.66, 26.366, 21.932], [-23.268, 27.078, 21.932], [-10.704, 16.41, 21.932], [-21.372, 28.974, 21.932], [-8.808, 18.307, 21.932]]}, "structure_relaxed_by_DFT": {"cell_angstrom": [[3.793, 3.793, 0.0], [-15.171, 11.379, 0.0], [0.0, 0.0, 27.432]], "elements": ["Sn", "Sn", "Sn", "Sn", "Sn", "Sn", "Sn", "O", "O", "O", "O", "O", "O", "O", "O", "O", "O", "O", "O", "O", "O", "Sn", "Sn", "Sn", "Sn", "Sn", "Sn", "Sn", "Sn", "Sn", "Sn", "Sn", "Sn", "Sn", "Sn", "O", "O", "O", "O", "O", "O", "O", "O", "O", "O", "O", "O", "O", "O", "Sn", "Sn", "Sn", "Sn", "Sn", "Sn", "Sn", "Ir", "Ir", "Ir", "Ir", "Ir", "Ir", "Ir", "Ir", "Ir", "Ir", "Ir", "Ir", "Ir", "Ir", "Ir", "Ir", "Ir", "Ir", "Ir", "Ir", "Ir", "Ir", "Ir", "Ir", "Ir", "Ir", "Ir", "Ir", "Ir", "Ir", "Ir", "Ir", "Ir", "Ir", "Ir", "Ir", "Ir", "Ir", "Ir", "Ir", "Ir", "Ir", "Ir", "Ir", "Ir", "Ir", "Ir", "Ir", "Ir", "Ir", "Ir", "Ir", "Ir", "Ir", "Ir", "Ir", "Ir", "Ir", "Ir", "Ir", "Ir", "Ir", "Ir", "Ir"], "positions_angstrom": [[-11.379, 13.274, 5.5], [-7.586, 9.482, 5.5], [-11.379, 9.482, 5.5], [-3.793, 5.689, 5.5], [-3.793, 9.482, 5.5], [-0.0, 1.896, 5.5], [-0.0, 5.689, 5.5], [-11.379, 11.378, 6.658], [-7.586, 7.585, 6.658], [-7.586, 11.378, 6.658], [-3.793, 3.792, 6.658], [-3.793, 7.585, 6.658], [-11.379, 15.171, 6.658], [-0.0, 3.792, 6.658], [-9.482, 13.275, 6.658], [-5.689, 9.482, 6.658], [-9.482, 9.482, 6.658], [-1.896, 5.689, 6.658], [-5.689, 5.689, 6.658], [1.896, 1.896, 6.658], [-1.896, 1.896, 6.658], [-9.482, 11.378, 7.811], [-5.689, 7.586, 7.811], [-9.482, 7.586, 7.811], [-1.896, 3.793, 7.811], [-1.896, 7.586, 7.811], [-13.275, 11.378, 7.811], [1.896, 3.793, 7.811], [-11.422, 13.315, 10.406], [-7.591, 9.49, 10.35], [-11.407, 9.505, 10.349], [-3.764, 5.66, 10.405], [-7.581, 5.678, 10.349], [0.009, 1.874, 10.385], [-0.037, 5.722, 10.386], [-11.398, 11.384, 11.528], [-7.594, 7.582, 11.5], [-7.59, 11.394, 11.498], [-3.791, 3.79, 11.572], [-3.806, 7.588, 11.524], [3.784, 3.809, 11.572], [-0.023, 3.794, 11.529], [-9.494, 13.278, 11.521], [-5.687, 9.492, 11.501], [-9.499, 9.487, 11.498], [-1.892, 5.705, 11.57], [-5.699, 5.684, 11.53], [-13.3, 13.288, 11.57], [-1.911, 1.89, 11.538], [-9.504, 11.396, 12.549], [-5.684, 7.575, 12.56], [-9.486, 7.591, 12.696], [-1.849, 3.737, 12.73], [-1.874, 7.562, 12.758], [-13.326, 11.427, 12.765], [1.815, 3.855, 12.716], [-13.296, 17.105, 14.976], [-11.397, 19.003, 14.963], [-14.015, 19.722, 15.055], [-16.615, 20.43, 15.017], [-12.115, 21.614, 15.039], [-14.725, 22.32, 15.017], [-17.327, 23.032, 15.041], [-19.932, 23.747, 15.013], [-22.541, 24.454, 15.064], [-19.223, 21.135, 15.06], [-18.042, 25.636, 15.015], [-20.649, 26.353, 15.038], [-23.244, 27.064, 15.02], [-10.692, 16.398, 15.036], [-21.358, 28.95, 15.02], [-8.786, 18.287, 15.058], [-12.194, 16.012, 17.24], [-10.306, 17.9, 17.24], [-12.897, 18.604, 17.229], [-15.514, 19.322, 17.24], [-11.011, 20.509, 17.219], [-13.616, 21.219, 17.24], [-16.218, 21.924, 17.23], [-18.837, 22.64, 17.236], [-21.441, 23.353, 17.24], [-14.332, 23.83, 17.239], [-16.935, 24.541, 17.235], [-19.542, 25.246, 17.215], [-22.157, 25.956, 17.241], [-24.758, 26.671, 17.232], [-20.25, 27.862, 17.24], [-22.867, 28.572, 17.225], [-11.092, 14.902, 19.442], [-9.196, 16.798, 19.442], [-11.804, 17.509, 19.442], [-14.411, 18.22, 19.442], [-9.907, 19.406, 19.442], [-12.515, 20.117, 19.442], [-15.122, 20.828, 19.442], [-17.73, 21.539, 19.442], [-20.337, 22.25, 19.442], [-13.226, 22.724, 19.442], [-15.833, 23.436, 19.442], [-18.441, 24.147, 19.442], [-21.048, 24.858, 19.442], [-23.656, 25.569, 19.442], [-19.152, 26.754, 19.442], [-21.76, 27.465, 19.442], [-13.305, 17.114, 21.656], [-11.408, 19.01, 21.656], [-14.016, 19.722, 21.656], [-16.624, 20.433, 21.656], [-12.12, 21.618, 21.656], [-14.727, 22.329, 21.656], [-17.335, 23.04, 21.656], [-19.942, 23.752, 21.656], [-22.55, 24.463, 21.656], [-19.231, 21.144, 21.656], [-18.046, 25.648, 21.656], [-20.654, 26.359, 21.656], [-23.261, 27.07, 21.656], [-10.697, 16.403, 21.656], [-21.365, 28.967, 21.656], [-8.801, 18.299, 21.656]]}, "notes_on_the_results": {"known_limit": "The size of a negative barrier is unsure. Such a value says only that this method finds no barrier, with r²SCAN+rVV10's Fermi level above even HSE06's bulk conduction edge. Electrons can then enter the ceramic and bend its bands over 1 to 3 nm, so the value depends on the depth at which it's read, which here is the middle of a thin slab. On TiO₂ and titanates, and less so on NaTaO₃ and WO₃, a negative value may come more from the line-up than from bending, as it depends on which atoms place the edge. Which atoms place the edge correctly wasn't established.", "warnings": ["With so narrow a gap in HSE06, the slab probably has next to none in r²SCAN, so the barrier means little.", "The ceramic itself would cleave for less than the work of adhesion, at 0.51 J/m².", "By PET-MAD's energies of known phases, these two would react, by 0.10 eV an atom. This is their contact before any new phase has grown."]}, "run_times": ["search of a film's placings with PET-MAD (120 atoms): 78 s on 16 vCPUs (AMD EPYC).", "r²SCAN+rVV10 relaxation of a slab, 5 runs (56 to 120 atoms): 53 to 685 s each on 16 vCPUs (AMD EPYC, Intel Xeon).", "r²SCAN+rVV10 levels of a slab (120 atoms): 217 s on 16 vCPUs (Intel Xeon)."]}